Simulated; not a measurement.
{"formula": "K5AgO2Te", "space_group": "P4/mmm", "property": "spin–orbit splittings at the band edges", "method": {"name": "r²SCAN with spin–orbit coupling", "program": "dft", "known_error": "In our tests on 11 semiconductors with no atom heavier than tellurium, r²SCAN's split-off energies were typically 5% under the measured ones (in Carrier and Wei, arXiv:cond-mat/0403409), while its gaps are usually too narrow, and its spin splittings have had only one test against measurement (Sakano et al., arXiv:1205.3005)."}, "notes": ["The bands, and so the gap, were made self-consistent with spin–orbit coupling, with no atom moved.", "The crystal has an inversion, which with time reversal keeps every level twofold, so no band's spins are split.", "The remaining notes are on the crystal's structure and ground state.", "r²SCAN+rVV10 puts Cu's and Ag's filled d levels too high, so such a compound's gap is typically 0.6 to 1.1 eV too narrow, and can close."], "values": {"r²SCAN_gap_without_the_coupling_eV": 1.76, "r²SCAN_gap_with_the_coupling_eV": 1.71, "valence_top_at": "Z", "conduction_bottom_at": "X", "valence_spin_splitting_meV": 0, "valence_spin_splitting_coefficient_α_eV_Å": 0, "conduction_spin_splitting_meV": 0, "conduction_spin_splitting_coefficient_α_eV_Å": 0}, "structure": {"cell": {"a": 5.326, "c": 9.283}, "sites": [["K", "1a", 0, 0, 0], ["K", "4i", 0, 0.5, 0.257], ["Ag", "1b", 0, 0, 0.5], ["O", "2g", 0, 0, 0.2841], ["Te", "1c", 0.5, 0.5, 0]], "relaxed_in": "r²SCAN+rVV10", "starting_structure": "a calculated one from the Alexandria database"}, "ground_state": {"method": "r²SCAN+rVV10", "program": "dft", "energy_above_hull_meV_per_atom": 3, "magnetic_order": "none"}, "notes_on_the_results": {"notes": ["Without the coupling, neither edge is a threefold level that lies clear of the other bands, so no split-off energy is given."]}, "run_times": {"this_property": ["r²SCAN single point, 2 runs (9 atoms): 9 s (36 k-points) and 13 s (150 k-points) on 4 vCPUs (Intel Xeon).", "r²SCAN single point with band energies, 2 runs (9 atoms, 36 k-points): 9 s (bands at 14 k-points) and 17 s (bands at 45 k-points) on 4 vCPUs (Intel Xeon).", "r²SCAN+SOC single point with band energies (9 atoms, 36 k-points, with a search for the band edges over many further k-points): 8 s on 16 vCPUs (Intel Xeon).", "Together these used 5.3 vCPU-minutes."]}}